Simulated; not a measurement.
{"formula": "Rb3Ca2UO6", "space_group": "C2/m", "property": "relaxed structure and formation energy", "method": {"name": "r²SCAN+U (U = 1 eV on uranium)", "program": "dft", "known_error": "On oxides and halides of Ce and uranium in our tests, it missed measured formation enthalpies by 0.04 eV per atom on average."}, "notes": ["A learned potential took the relaxation's first steps, and DFT finished it. No distortion of lower symmetry was looked for, except any that an order of spins or orbitals brings, so the crystal may be unstable against one.", "The values with spin–orbit coupling rest on a further run, with no atom moved and the spins started along c. All the others leave it out.", "The hull is built from a list of measured and predicted phases of these elements, in the same method. Most of those were relaxed by a learned potential and then loosely by DFT, which in a few left the potential's cell as it was.", "The energies of the metals with a U, and of O₂, F₂ and Cl₂, each have a shift that is fitted to measured formation enthalpies.", "A label such as Rb1 counts that element's sites, in the structure's order.", "The formation energy is relative to bcc Rb, fcc Ca, uranium's fitted energy and O₂'s fitted energy.", "Our list of phases has no other structure of this formula, so none was compared.", "The moments on uranium are the spins alone, without the orbital moment, which opposes the spin and is usually as large or larger. The real moments on uranium, and their order, may be quite different, or they may vanish.", "Uranium has no stable isotope, so this crystal is radioactive.", "The formation energy isn't corrected for spin–orbit coupling.", "In our tests on UO₂, CeO₂ and CeF₃, the gap in r²SCAN+U was about 1 to 3 eV too narrow (against the measured gaps in Chen and Kaltsoyannis, J. Phys. Chem. C 126, 11426, 2022; Lukens et al., Chemical Science, 2023; and Itoh et al., Journal of Luminescence, 2009).", "With spin–orbit coupling a gap in r²SCAN+U is usually too narrow, so it needn't be nearer the real one than the gap without.", "r²SCAN+U can choose the wrong magnetic order, or give one to a crystal that really has none."], "caution": "Some of these results are doubtful; see the notes after them.", "values": {"formation_energy_eV_per_atom": -2.804, "energy_above_hull_meV_per_atom": 0, "band_gap_eV": 2.77, "gap_is_direct": false, "least_direct_gap_eV": 2.79, "density_g_per_cm3": 5.38, "volume_Å3_per_atom": 17.24, "magnetic_order": "ferromagnetic", "kind_of_order_is_decided_in_this_method": false, "net_moment_μB_per_formula_unit": 1.0, "band_gap_with_spin_orbit_eV": 2.5, "dimensions_of_bonding": 3, "is_polar": false, "nearest_neighbours_Å": {"U–O": 2.18, "Ca–O": 2.41, "Rb–O": 2.85}, "neighbours": {"Rb1": "6 O (4 at 2.85 and 2 at 3.02 Å)", "Rb2": "6 O (2 at 2.85, 2 at 2.88 and 2 at 2.99 Å)", "Ca": "6 O (4 at 2.41 and 2 at 2.42 Å) [CaO₆ octahedron, angles 76 to 99°]", "U": "6 O (4 at 2.18 and 2 at 2.19 Å) [UO₆ octahedron, angles 85 to 95°]", "O1": "1 U at 2.19 Å, 2 Ca at 2.42 Å and 3 Rb (2 at 2.88 and 1 at 3.02 Å)", "O2": "1 U at 2.18 Å, 2 Ca at 2.41 Å and 3 Rb (2 at 2.85 and 1 at 2.99 Å)"}, "shortest_distances_of_other_pairs_Å": {"Rb–Rb": 3.44, "Ca–Ca": 3.5, "Ca–U": 3.51, "Rb–Ca": 3.79, "Rb–U": 3.82}, "lowest_mixture_of_other_formulas": [{"formula": "Rb3UO4", "space_group": "Cmmm", "share_of_atoms": 0.667, "formation_energy_eV_per_atom": -2.494, "structure_is_by_analogy": true}, {"formula": "CaO", "space_group": "Fm-3m", "share_of_atoms": 0.333, "formation_energy_eV_per_atom": -3.293, "structure_is_from": "the Materials Project"}], "energy_above_that_mixture_meV_per_atom": -44}, "structure": {"cell": {"a": 6.075, "b": 10.518, "c": 6.783, "beta": 107.27}, "sites": [["Rb", "2a", 0, 0, 0], ["Rb", "4g", 0, 0.3275, 0], ["Ca", "4h", 0, 0.1665, 0.5], ["U", "2d", 0, 0.5, 0.5], ["O", "4i", 0.2555, 0, 0.6804], ["O", "8j", 0.212, 0.3475, 0.678]], "relaxed_in": "r²SCAN+U (U = 1 eV on uranium)", "before_relaxation": {"source": "a calculated one from the Alexandria database", "space_group": "C2/m", "cell": {"a": 6.135, "b": 10.622, "c": 6.837, "beta": 107.32}, "sites": [["Rb", "2a", 0, 0, 0], ["Rb", "4g", 0, 0.3284, 0], ["Ca", "4h", 0, 0.1665, 0.5], ["U", "2d", 0, 0.5, 0.5], ["O", "4i", 0.257, 0, 0.6793], ["O", "8j", 0.2109, 0.3484, 0.6774]]}}, "notes_on_the_results": {"notes": ["The lowest orders that were compared lie within 1 meV per magnetic atom of each other, so in this method the crystal would order only below about 10 K, if at all, unless other pairs of spins couple more strongly.", "Through its 6 O, Ca shares edges with 3 Ca and 3 U. Through its 6 O, U shares edges with 6 Ca. That count leaves out Rb.", "The relaxed crystal is itself among the listed phases, one from Alexandria.", "The magnetic order is undecided, since the lowest states are too close to rank with confidence.", "The gap depends on the order: in r²SCAN+U and on the same k-points, another state, with opposed spins and no net moment, has a gap that is 0.09 eV wider.", "Occupations of the f shells' natural orbitals, out of 1 for each spin, with U = 1 eV on uranium: U, majority 1.00, 0.24, 0.22 × 2, 0.09, 0.08 × 2 and minority 0.19, 0.16 × 2, 0.09, 0.08 × 2, 0.00. These 5f orbitals are found without spin–orbit coupling, which would mix them, so the real states are combinations of them.", "The electrons with a U may settle in several states, and this is the lowest that a search found in this cell.", "The band gap is indirect, from the zone-boundary point k = (0, 1, 0) to the zone-boundary point k = (0, 0, 0.5). Both edges of the gap belong to the majority spin. The least direct gap within one spin lies at the zone-boundary point k = (0, 0, 0.5). Here k is in the reciprocal axes of the conventional cell."]}, "run_times": {"relaxation_and_ground_state": ["The learned potential PET-OMat, first guess at the structure, which DFT may not use (12 atoms): 12 s on 4 vCPUs (Intel Xeon).", "r²SCAN+U single point, 13 runs: from 11 s (12 atoms, 30 k-points, light settings) to 50 s (24 atoms, 21 k-points, spin-polarised, light settings) on 4 vCPUs (Intel Xeon), summing to 5.2 min.", "r²SCAN+U single point, 5 runs (spin-polarised): from 11 s (24 atoms, 18 k-points, light settings) to 77 s (24 atoms, 96 k-points) on 16 vCPUs (Intel Xeon), summing to 2.5 min.", "r²SCAN+U search for the lowest filling of the orbitals, 2 runs (12 atoms, 18 k-points, spin-polarised, light settings): 16 to 67 s each on 4 vCPUs (Intel Xeon).", "r²SCAN+U relaxation (12 atoms, 48 k-points, spin-polarised, 6 steps): 45 s on 16 vCPUs (Intel Xeon).", "r²SCAN+U single point with band energies, 3 runs (12 atoms, 192 k-points, spin-polarised): from 31 s (bands at 17 k-points) to 45 s (bands at 119 k-points) on 16 vCPUs (Intel Xeon), summing to 2.0 min.", "r²SCAN+U single point with band energies (12 atoms, 30 k-points, bands at 16 k-points, spin-polarised): 20 s on 4 vCPUs (Intel Xeon).", "r²SCAN+U+SOC single point with band energies, 2 runs (12 atoms, 30 k-points): 53 s (bands at 16 k-points) and 3.5 min (with a search for the band edges over many further k-points) on 16 vCPUs (Intel Xeon).", "Together these used 3.0 vCPU-hours."]}}